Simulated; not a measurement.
{"formula": "Al2Se2IBr", "space_group": "Cm", "property": "Bader charges", "method": {"name": "r²SCAN+rVV10, with Bader's analysis of the density", "program": "our DFT code", "known_error": "In our tests on over 100 crystals, our DFT code's and VASP's mean charges of an element differed by 0.01 e in the median, and by about 0.3 e at most, in perchlorates, where our DFT code's match a calculation with all the electrons."}, "notes": ["A Bader charge is not an oxidation state: in a salt it's usually smaller, and in an alloy it also counts how the atoms share the space.", "Our own script averages the atoms' charges, and gives any maximum of the density on a bond between two like atoms of a non-metal or metalloid to those atoms.", "The values leave out spin–orbit coupling.", "The remaining notes are on the crystal's structure and ground state.", "The gap in r²SCAN+rVV10 is typically 20 to 30% too narrow, by our tests.", "With spin–orbit coupling a gap in r²SCAN+rVV10 is usually too narrow, so it needn't be nearer the real one than the gap without."], "structure": {"cell": {"a": 14.774, "b": 3.866, "c": 7.042, "beta": 115.28}, "sites": [["Al", "2a", 0, 0, 0], ["Al", "2a", 0.3554, 0, 0.0995], ["Se", "2a", 0.5379, 0, 0.2332], ["Se", "2a", 0.8164, 0, 0.8666], ["I", "2a", 0.2909, 0, 0.3707], ["Br", "2a", 0.0629, 0, 0.7584]], "relaxed_in": "r²SCAN+rVV10", "starting_structure": "a calculated one from the Open Quantum Materials Database"}, "values": {"mean_charges_e": {"Al": 2.24, "Se": -1.48, "I": -0.72, "Br": -0.79}, "mean_basin_volumes_Å3": {"Al": 6.2, "Se": 39.3, "I": 48.4, "Br": 42.0}}, "ground_state": {"method": "r²SCAN+rVV10", "program": "our DFT code", "energy_above_hull_meV_per_atom": 21, "magnetic_order": "none"}, "run_times": {"this_property": ["Our DFT code, r²SCAN+rVV10 single point with Bader charges (6 atoms, 240 k-points): 50 s on 4 vCPUs (Intel Xeon)."]}}